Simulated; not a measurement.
{"formula": "HfGeO4", "space_group": "I4_1/a", "property": "the elastic constants, and the bulk, shear and Young's moduli", "method": {"name": "small strains, starting from the crystal as relaxed in vdW-DF2", "program": "VASP 6.6.1", "run_in": "vdW-DF2", "as_run": ["VASP strained the relaxed crystal, in vdW-DF2."], "in_general": "The cell is strained slightly along each independent direction, its atoms are relaxed, and the elastic constants are read from the stresses, in the ground state's own method and magnetic order. The moduli are Hill's means for a dense polycrystal at 0 K. They say how a perfect crystal gives at first, and nothing of when it yields or breaks. Our DFT code, VASP or ABINIT gives the forces and stresses, and our own scripts fit the constants to them. Outside our DFT code they also relax the atoms, and they correct VASP's stress for its cutoff."}, "notes": ["VASP strained the relaxed crystal, in vdW-DF2."], "values": {"bulk_modulus_in_GPa": 193, "shear_modulus_in_GPa": 88, "Young's_modulus_in_GPa": 228}, "structure": {"origin_choice": 2, "cell": {"a": 4.978, "c": 10.826}, "sites": [["Hf", "4a", 0, 0.25, 0.125], ["Ge", "4b", 0, 0.25, 0.625], ["O", "16f", 0.1738, 0.0209, 0.2939]], "relaxed_in": "vdW-DF2", "starting_structure": "a measured one from the Crystallography Open Database"}, "notes_on_the_results": {"notes": ["Elastic constants in GPa (atoms relaxed under strains of about 1%, x along a and y in the plane of a and b): C₁₁ = 368, C₁₂ = 147, C₁₃ = 116, C₃₃ = 268, C₄₄ = 69.0, C₆₆ = 103, C₁₆ = 16.8.", "A polycrystal, by Hill's mean: bulk modulus 193 GPa, shear modulus 87.5 GPa, Young's modulus 228 GPa, Poisson's ratio 0.30."]}, "run_times": {"this_calculation": ["The learned potential PET-OMat, finite-difference Hessian to precondition DFT's relaxation, 5 runs (12 atoms): 7 to 10 s each on 4 vCPUs (AMD EPYC), summing to 42 s.", "VASP, vdW-DF2 relaxation in a fixed cell for the elastic constants, 5 runs (12 atoms, 128 k-points): from 1.8 min (2 steps) to 6.2 min (4 steps) on 16 vCPUs, summing to 21 min.", "Together these used 5.7 vCPU-hours."]}}